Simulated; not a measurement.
{"formula": "Sc6SnGe2Te3", "space_group": "C2/m", "property": "band gap", "method": {"name": "HSE06, without phonons or spin–orbit coupling, but for the values that name the coupling", "program": "dft", "known_error": "In our tests HSE06 closed several narrow gaps, of up to 0.3 eV, and an optical one of 0.75 eV. A zero can also be false where the real crystal has a lower symmetry."}, "notes": ["The calculation keeps the crystal's symmetry, so it could miss a gap that needs orbitals or charges to order, or atoms to pair."], "structure": {"cell": {"a": 17.906, "b": 4.05, "c": 8.257, "beta": 104.11}, "sites": [["Sc", "4i", 0.1664, 0, 0.1099], ["Sc", "4i", 0.1753, 0, 0.5658], ["Sc", "4i", 0.49, 0, 0.7507], ["Sn", "2a", 0, 0, 0], ["Ge", "4i", 0.3322, 0, 0.6637], ["Te", "2c", 0, 0, 0.5], ["Te", "4i", 0.3353, 0, 0.167]], "relaxed_in": "r²SCAN", "starting_structure": "a calculated one from the Alexandria database"}, "values": {"band_gap_eV": 0.0, "band_gap_with_spin_orbit_eV": 0.0}, "ground_state": {"method": "r²SCAN", "program": "dft", "energy_above_hull_meV_per_atom": 33, "band_gap_eV": 0.0, "band_gap_with_spin_orbit_eV": 0.0, "magnetic_order": "none"}, "notes_on_the_results": {"notes": ["When HSE06 is made self-consistent with spin–orbit coupling, there is still no gap."]}, "run_times": {"this_property": ["HSE06 single point with band energies (12 atoms, 80 k-points, bands at 4 k-points): 43 s on 16 vCPUs (AMD EPYC).", "r²SCAN+SOC single point with band energies (12 atoms, 96 k-points, with a search for the band edges over many further k-points): 29 s on 16 vCPUs (AMD EPYC).", "HSE06+SOC single point with band energies (12 atoms, 80 k-points, bands at 2 k-points): 4.4 min on 32 vCPUs (AMD EPYC).", "Together these used 2.6 vCPU-hours."]}}